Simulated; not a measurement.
{"formula": "V4WFe", "space_group": "P4/mmm", "property": "magnetic moments under pressure", "method": {"name": "r²SCAN, from cells of slightly less and more volume with the shape and atoms relaxed, at 0 K", "program": "dft", "known_error": "In our tests of r²SCAN on three strongly magnetic metals, the net moment's fall with pressure was within 12% of the measured one in two of them, but three times too small in YFe₂, and in 29 crystals whose d ln m/d ln V was 1 or more, another meta-GGA found no magnetic order in half, and typically differed by a factor of two in the rest."}, "notes": ["r²SCAN can give V, Cr or Mn moments that are too large, or that the real metal lacks, and may then make it far too soft. In one test, on ten metals in which a third or more of the atoms were of those elements and had at least 1 μB, three bulk moduli were 24 to 43% below the measured ones, and the rest within 18%.", "The values leave out spin–orbit coupling.", "The remaining notes are on the crystal's structure and ground state.", "r²SCAN puts the magnetic metals Cr, Fe and Co too low in energy beside many of their compounds, so one that has been made can seem unstable, most of all where that element is among its competing phases.", "r²SCAN can give a metal moments that are too large, or that the real one lacks, and can choose the wrong order."], "caution": "Some of these results are doubtful; see the notes after them.", "structure": {"cell": {"a": 3.001, "c": 8.952}, "sites": [["V", "2g", 0, 0, 0.34], ["V", "2h", 0.5, 0.5, 0.1731], ["W", "1a", 0, 0, 0], ["Fe", "1d", 0.5, 0.5, 0.5]], "relaxed_in": "r²SCAN", "starting_structure": "a calculated one from the Alexandria database"}, "values": {"log_moment_slope_with_log_volume": 3.85, "hydrostatic_bulk_modulus_GPa": 179}, "ground_state": {"method": "r²SCAN", "program": "dft", "energy_above_hull_meV_per_atom": 5, "magnetic_order": "antiferromagnetic"}, "notes_on_the_results": {"notes": ["With 2% less and more volume (steps of 0.02 in ln V), and the shape and atoms relaxed, in the same magnetic order, the pressure changes by +3.75 and −3.40 GPa, which is a bulk modulus of 179 GPa. Each 1% of volume changes a by 0.34% and c by 0.32%.", "The integral of the spin density's size, which is 0.98 μB per atom, changes by −7.63% when squeezed and by +7.76% when stretched, so d ln m/d ln V is 3.85.", "Its elastic constants didn't settle whether the structure is mechanically stable, and these results are for it with its symmetry kept."]}, "run_times": {"this_property": ["r²SCAN relaxation in a fixed cell, 5 runs (12 atoms, 512 k-points, spin-polarised): from 25 s (3 steps) to 51 s (4 steps) on 16 vCPUs, summing to 3.0 min."]}}